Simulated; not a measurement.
{"material": "amorphous HfAl₂O₅", "defect": "Cd in place of Hf", "method": "These results are calculated by density functional theory, in the hybrid HSE06 unless a key names another functional. The film is modelled by 6 periodic cells, with no surface, which were chosen from 8 for a low energy and a wide gap. First the learned potential PET-MAD-S 1.6 quenched them from the melt at about 70 K/ps, with springs to keep hot anions from pairing. r²SCAN then aged each by keeping whichever of over 100 local disturbances lowered it, and r²SCAN+rVV10 relaxed it to zero stress. Plain r²SCAN then relaxed its atoms once more. Each site is a random Hf atom of a cell. The film only relaxes about the defect, and isn't melted or annealed with it, so an impurity that was there during growth may be bonded otherwise. Our plane-wave PAW DFT code relaxed each charge at fixed volume and spin, first in r²SCAN (500 eV) from distorted starts and from the neighbouring charges' structures, and then in HSE06 (450 eV) from the best of those, at the k-point (¼, ¼, ¼), with Γ too for the band edges. Spin–orbit coupling and zero-point motion are left out. Charged cells have Kumagai and Oba's correction, and vertical levels that of Gake et al., both in our own code, with the film's dielectric constants from perturbation theory in r²SCAN, at Γ in one to three of its cells.", "known_error": "In our tests, mostly on vacancies, H and main-group guests in oxides and nitrides, a site's thermodynamic level in HSE06 moved by 0.05 eV in VASP at the same structures (root mean square), by 0.2 in a cell four times as large, and by 0.2 with 60% more starts, which moved a mean of six sites by 0.1. Most hardly moved, and a few by 1 eV or more. Those starts moved HSE06's vertical levels by 0.4 eV, and formation energies in both HSE06 and r²SCAN by 0.2, apart from two sites in Si₃N₄. Where we compared them, HSE06's gaps of such cells lay from about 1.5 eV under measured ones (SiO₂ and AlN) to about 1 over (Nb₂O₅), so whether a level near an edge is in a real film's gap isn't settled.", "check_against_measurements": "In HSE06, eleven vertical levels in amorphous oxides were 0.9 eV from measured absorption, photoemission and detrapping energies (root mean square), which misses our bar of 0.6, though an absorption also has the attraction that these leave out. The error in a change was 1.2 eV, against 2.1 for predicting none. HSE06's thermodynamic levels in two silicate glasses failed against redox potentials in melts: under 80% of pairs were in order, and changes were worse than predicting none. A melt compensates each charge and these cells don't, and the errors follow the defect's charge, by about 1 eV for each unit.", "definitions": "A level is the Fermi level at which two relaxed charges are equal in energy, whatever barrier lies between them. A vertical level keeps the atoms of its first charge, and has no attraction between electron and hole. Each method's edges are its own highest filled and lowest empty levels of the same cell with nothing added. They can be tail states, and they and the film's own traps can lie on the miscoordinated atoms that a fast quench leaves. U is the level at which a charge gains an electron less that at which it loses one. It is given only at sites where every carrier is on or beside the defect, and the spin on the Cd changes in both steps with no bond between anions made or broken, so its mean needn't be the difference of the mean levels. A carrier counts as spread if under about half of it lies in a sphere of 15 atoms' volume. So small a cell can't hold a shallow, hydrogen-like state. A state with no unpaired electron is spin-restricted. Each method has its own state of each charge, which is the lowest that it found, except that one with a spread carrier has to be 0.7 eV lower to count, and one with a carrier trapped elsewhere 0.5 eV. Charges that weren't tried can be lower, as the film itself can trap further carriers. A bond is any contact within 0.45 Å of the covalent radii's sum that no third atom bridges at over 80°. Formation energies have the Fermi level at the method's own valence edge, and exchange atoms with hcp Cd and hcp Hf. They leave out what the glass itself gained, where undoing the defect shows a gain. If the Cd held all the change, its formal valence would be the charge plus 4.", "charges_tried": ["0", "−1", "−2"], "sites": 6, "levels": [{"charges": "0/−1", "above_valence_edge_in_hse06_ev": {"mean": 2.3, "standard_deviation": 0.4, "sites": 6}, "below_conduction_edge_in_hse06_ev": {"mean": 3.43, "standard_deviation": 0.38, "sites": 6}, "above_valence_edge_by_site_in_hse06_ev": [2.88, 2.29, 1.94, 1.97, 2.04, 2.68], "above_valence_edge_where_all_carriers_are_on_or_beside_the_defect_in_hse06_ev": {"mean": 2.29, "standard_deviation": 0.42, "sites": 4}, "above_valence_edge_in_r2scan_ev": {"mean": 1.26, "standard_deviation": 0.38, "sites": 6}, "notes_on_hse06": ["At 4 of the 6 sites the spin changes on the atoms beside the Cd, and hardly on the Cd itself.", "At 1 of the 6 sites a carrier lies mainly on the film's atoms beyond the defect's first neighbours at charge 0 and −1, in a trap that the film has anyway or that the defect made.", "At 1 of the 6 sites a carrier lies mainly on the film's atoms beyond the defect's first neighbours at charge 0, in a trap that the film has anyway or that the defect made."]}, {"charges": "−1/−2", "above_valence_edge_in_hse06_ev": {"mean": 1.42, "standard_deviation": 0.2, "sites": 6}, "below_conduction_edge_in_hse06_ev": {"mean": 4.31, "standard_deviation": 0.27, "sites": 6}, "above_valence_edge_by_site_in_hse06_ev": [1.17, 1.64, 1.36, 1.31, 1.7, 1.34], "above_valence_edge_where_all_carriers_are_on_or_beside_the_defect_in_hse06_ev": {"mean": 1.44, "standard_deviation": 0.22, "sites": 5}, "above_valence_edge_in_r2scan_ev": {"mean": 0.68, "standard_deviation": 0.19, "sites": 6}, "notes_on_hse06": ["At 5 of the 6 sites the spin changes on the atoms beside the Cd, and hardly on the Cd itself.", "At 1 of the 6 sites a carrier lies mainly on the film's atoms beyond the defect's first neighbours at charge −1, in a trap that the film has anyway or that the defect made."]}, {"charges": "0/−2", "above_valence_edge_in_hse06_ev": {"mean": 1.86, "standard_deviation": 0.17, "sites": 6}, "below_conduction_edge_in_hse06_ev": {"mean": 3.87, "standard_deviation": 0.19, "sites": 6}, "above_valence_edge_by_site_in_hse06_ev": [2.03, 1.96, 1.65, 1.64, 1.87, 2.01], "above_valence_edge_where_all_carriers_are_on_or_beside_the_defect_in_hse06_ev": {"mean": 1.88, "standard_deviation": 0.17, "sites": 4}, "above_valence_edge_in_r2scan_ev": {"mean": 0.97, "standard_deviation": 0.15, "sites": 6}, "notes_on_hse06": ["At 2 of the 6 sites a carrier lies mainly on the film's atoms beyond the defect's first neighbours at charge 0, in a trap that the film has anyway or that the defect made."]}], "vertical_levels": [{"from_charge": "−1", "to_charge": "0", "above_valence_edge_in_hse06_ev": {"mean": 0.06, "standard_deviation": 0.02, "sites": 2}, "below_conduction_edge_in_hse06_ev": {"mean": 5.75, "standard_deviation": 0.08, "sites": 2}, "above_valence_edge_by_site_in_hse06_ev": [null, 0.08, null, null, 0.04, null], "notes_on_hse06": ["At 4 of the 6 sites there is no value, as a carrier lay away from the defect, the orbital nearest the gap wasn't the defect's, the changed state wasn't found on it, or a calculation failed. The mean leaves such sites out."]}, {"from_charge": "−1", "to_charge": "−2", "above_valence_edge_in_hse06_ev": {"mean": 3.27, "standard_deviation": 0.38, "sites": 5}, "below_conduction_edge_in_hse06_ev": {"mean": 2.5, "standard_deviation": 0.3, "sites": 5}, "above_valence_edge_by_site_in_hse06_ev": [3.75, 3.21, 2.85, null, 3.55, 3.0], "notes_on_hse06": ["At 1 of the 6 sites there is no value, as a carrier lay away from the defect, the orbital nearest the gap wasn't the defect's, the changed state wasn't found on it, or a calculation failed. The mean leaves such sites out."]}, {"from_charge": "−2", "to_charge": "−1", "above_valence_edge_in_hse06_ev": {"mean": 0.33, "standard_deviation": 0.16, "sites": 3}, "below_conduction_edge_in_hse06_ev": {"mean": 5.46, "standard_deviation": 0.11, "sites": 3}, "above_valence_edge_by_site_in_hse06_ev": [null, 0.45, 0.16, null, 0.38, null], "notes_on_hse06": ["At 3 of the 6 sites there is no value, as a carrier lay away from the defect, the orbital nearest the gap wasn't the defect's, the changed state wasn't found on it, or a calculation failed. The mean leaves such sites out."]}], "states_in_hse06": [{"charge": "0", "sites_by_where_its_carriers_lie": {"on or beside the defect": 4, "some trapped elsewhere in the film": 2}, "sites_where_it_is_the_lowest_of_the_charges_tried_somewhere_in_the_gap": 6, "sites_by_unpaired_electrons": {"0": 6}, "sites_with_a_new_bond_between_anions": {"O–O": 6}, "the_guests_spin_and_bonds_are_of": "the 4 of these sites with no carrier elsewhere", "bonds_of_the_added_Cd": {"O": {"mean_number": 5.2, "mean_length_angstrom": 2.26}}, "formation_energy_in_r2scan_ev": {"mean": 9.41, "standard_deviation": 0.76, "sites": 6}}, {"charge": "−1", "sites_by_where_its_carriers_lie": {"on or beside the defect": 5, "some trapped elsewhere in the film": 1}, "sites_where_it_is_the_lowest_of_the_charges_tried_somewhere_in_the_gap": 0, "sites_by_unpaired_electrons": {"1": 6}, "sites_by_element_with_most_spin": {"O": 6}, "the_guests_spin_and_bonds_are_of": "the 5 of these sites with no carrier elsewhere", "spin_on_the_added_Cd_where_the_state_has_unpaired_electrons": {"mean": 0.0, "standard_deviation": 0.0, "sites": 5}, "bonds_of_the_added_Cd": {"O": {"mean_number": 5.4, "mean_length_angstrom": 2.28}}, "formation_energy_in_r2scan_ev": {"mean": 10.67, "standard_deviation": 0.69, "sites": 6}}, {"charge": "−2", "sites_where_it_is_the_lowest_of_the_charges_tried_somewhere_in_the_gap": 6, "sites_by_unpaired_electrons": {"0": 6}, "bonds_of_the_added_Cd": {"O": {"mean_number": 5.3, "mean_length_angstrom": 2.28}}, "formation_energy_in_r2scan_ev": {"mean": 11.35, "standard_deviation": 0.8, "sites": 6}}], "film": {"cells": 6, "atoms_in_a_cell": {"Al": 28, "Hf": 14, "O": 70}, "atoms_of_all_its_cells_by_number_of_bonds_in_r2scan": {"Al": {"4": 67, "5": 84, "6": 17}, "Hf": {"5": 4, "6": 35, "7": 39, "8": 6}, "O": {"2": 12, "3": 315, "4": 93}}, "density_in_r2scan_rvv10_g_per_cm3": 5.79, "static_dielectric_constant_in_r2scan": 13.41, "electronic_dielectric_constant_in_r2scan": 3.41, "gap_in_hse06_ev": 5.73, "gap_in_r2scan_ev": 4.59, "cells_found_to_trap_one_hole_stably_with_nothing_added_in_hse06": "6 of 6", "level_of_that_hole_above_valence_edge_in_hse06_ev": {"mean": 0.83, "standard_deviation": 0.22, "sites": 6}, "cells_found_to_trap_one_electron_stably_with_nothing_added_in_hse06": "6 of 6", "level_of_that_electron_above_valence_edge_in_hse06_ev": {"mean": 5.22, "standard_deviation": 0.3, "sites": 6}}, "run_times": ["a batch of r²SCAN relaxations in our DFT code, 88 runs (112 atoms): 14 to 1,579 s each on 16 vCPUs (AMD EPYC, Intel Xeon).", "a batch of r²SCAN single points in our DFT code, 6 runs (112 atoms): 10 to 14 s each on 16 vCPUs (AMD EPYC).", "a batch of HSE06 relaxations in our DFT code, 43 runs (112 atoms): 97 to 3,061 s each on 16 vCPUs (AMD EPYC).", "a batch of HSE06 single points in our DFT code, 11 runs (112 atoms): 27 to 925 s each on 16 vCPUs (AMD EPYC)."]}